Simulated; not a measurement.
{"formula": "Gd2Si2O7", "space_group": "Pnma", "property": "band gap and magnetic moments under pressure", "method": {"name": "r²SCAN, from cells of slightly less and more volume with the shape and atoms relaxed, at 0 K", "program": "dft", "known_error": "In our tests of r²SCAN on nine mostly stiff crystals without moments, the gap's dE/d ln V was on average 1.0 eV from the measured one and its dE/dP 7 meV per GPa, though a soft crystal's error per GPa can be many times that, and those tests say nothing of a magnet's slopes."}, "notes": ["The remaining notes are on the crystal's structure and ground state.", "The gap in r²SCAN is typically 20 to 30% too narrow, by our tests.", "r²SCAN can choose the wrong magnetic order, or give one to a crystal that really has none."], "caution": "The crystal's structure or ground state is in some doubt; see the notes after the results.", "structure": {"cell": {"a": 13.864, "b": 8.291, "c": 5.066}, "sites": [["Gd", "8d", 0.1255, 0.0082, 0.1617], ["Si", "4c", 0.18, 0.25, 0.6233], ["Si", "4c", 0.461, 0.25, 0.1236], ["O", "4c", 0.0796, 0.25, 0.442], ["O", "4c", 0.1546, 0.25, 0.9328], ["O", "4c", 0.4011, 0.25, 0.8503], ["O", "8d", 0.0471, 0.584, 0.7891], ["O", "8d", 0.2317, 0.0883, 0.5162]], "relaxed_in": "r²SCAN", "starting_structure": "a measured one from the Crystallography Open Database"}, "values": {"gap_slope_with_pressure_meV_per_GPa": 46.5, "gap_slope_with_log_volume_eV": -5.33, "least_direct_gap_slope_with_log_volume_eV": -5.34, "log_moment_slope_with_log_volume": 0.01, "hydrostatic_bulk_modulus_GPa": 115}, "ground_state": {"method": "r²SCAN", "program": "dft", "energy_above_hull_meV_per_atom": 0, "band_gap_eV": 4.96, "magnetic_order": "antiferromagnetic", "kind_of_order_is_decided_in_this_method": false}, "notes_on_the_results": {"notes": ["With 2% less and more volume (steps of 0.02 in ln V), and the shape and atoms relaxed, in the same magnetic order, the pressure changes by +2.36 and −2.22 GPa, which is a bulk modulus of 115 GPa. Each 1% of volume changes a by 0.43%, b by 0.18% and c by 0.39%.", "The r²SCAN gap changes by +103 meV when squeezed and by −110 meV when stretched, so dE/d ln V is −5.33 eV and dE/dP is 46.5 meV per GPa.", "The gap stays direct, so the least direct gap has nearly the same slope.", "The integral of the spin density's size, which is 1.28 μB per atom, changes by −0.03% when squeezed and by +0.03% when stretched, so d ln m/d ln V is 0.01.", "The remaining notes are on the crystal's structure and ground state.", "The crystal's relaxation began in space group Pna2_1 with 44 atoms in the primitive cell, and ended within 0.03 Å of the higher symmetry of space group Pnma.", "The magnetic order is undecided, since the lowest states are too close to rank with confidence."]}, "run_times": {"this_property": ["r²SCAN relaxation in a fixed cell, 8 runs (44 atoms, 72 k-points, spin-polarised): from 3.9 min (4 steps) to 10 min (7 steps) on 16 vCPUs, summing to 51 min.", "r²SCAN single point with band energies, 3 runs (44 atoms, 72 k-points, bands at 28 k-points, spin-polarised): 2.3 to 4.7 min each on 16 vCPUs (AMD EPYC), summing to 11 min.", "Together these used 16 vCPU-hours."]}}